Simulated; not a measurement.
{"formula": "HgZnS2", "space_group": "P-4m2", "property": "effective masses", "method": {"name": "r²SCAN without spin–orbit coupling or phonons, as the bare bands' conductivity masses, averaged over each edge's carriers at 300 K", "program": "The DFT code and BoltzTraP2 26.3.1"}, "notes": ["A carrier's mass is the harmonic mean over directions.", "The distance to the next band is the least at one k-point, among the states within 0.1 eV of the edge.", "Spin–orbit coupling splits a degenerate valence top, and can make the holes' density-of-states mass lighter."], "caution": "Some of these results are doubtful; see the notes after them.", "values": {"electron_mass_mₑ": 0.12, "electron_masses_by_direction_mₑ": {"in the ab plane": 0.12, "along c": 0.14}, "electron_density_of_states_mass_mₑ": 0.12, "effective_density_of_conduction_states_at_300_K_per_cm3": 1e+18, "conduction_bottom_at": "Γ", "distance_to_the_next_conduction_band_eV": 3.0, "hole_mass_mₑ": 0.65, "hole_masses_by_direction_mₑ": {"in the ab plane": 0.62, "along c": 0.74}, "hole_density_of_states_mass_mₑ": 1.3, "effective_density_of_valence_states_at_300_K_per_cm3": 3.6e+19, "valence_top_at": "Γ", "distance_to_the_next_valence_band_eV": 0.0}, "structure": {"cell": {"a": 3.962, "c": 5.75}, "sites": [["Hg", "1a", 0, 0, 0], ["Zn", "1c", 0.5, 0.5, 0.5], ["S", "2g", 0, 0.5, 0.2797]], "relaxed_in": "r²SCAN", "starting_structure": "a calculated one from the Open Quantum Materials Database"}, "ground_state": {"method": "r²SCAN", "program": "dft", "energy_above_hull_meV_per_atom": 34, "magnetic_order": "none"}, "notes_on_the_results": {"notes": ["Two bands meet at the valence top.", "The gap of these bands, 0.91 eV, is well under HSE06's with spin–orbit coupling, 1.53, so a light band's mass is probably too light.", "The remaining notes are on the crystal's structure and ground state.", "Learned potentials relaxed some other structures of this formula and put them higher, and DFT didn't calculate them, so one may still be lower.", "Without spin–orbit coupling, a narrow gap in r²SCAN of a compound of Sb, Te, Hg or Tl can be too wide as well as too narrow."], "on_the_method": {"known_error": "These bands' gap is far from HSE06's, which our tests don't cover, and a light band's mass can then be off by a factor of two or more."}}, "run_times": {"this_property": ["r²SCAN single point with band energies, 6 runs (4 atoms, 256 k-points): from 5 s (bands at 144 k-points) to 25 s (bands at 320 k-points) on 4 vCPUs (AMD EPYC), summing to 83 s.", "BoltzTraP2, band interpolation and Boltzmann transport (4 atoms, 4 bands, 594 irreducible k-points): 24 s on 4 vCPUs (AMD EPYC).", "Together these used 7.1 vCPU-minutes."]}}